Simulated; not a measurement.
{"formula": "Cs4Mn3Cl10", "space_group": "I4/mmm", "property": "band gap and magnetic moments under pressure", "method": {"name": "r²SCAN+U+rVV10 (U = 1.7 eV on Mn), from cells of slightly less and more volume with the shape and atoms relaxed, at 0 K", "program": "dft", "known_error": "In our tests of r²SCAN on nine mostly stiff crystals without moments, the gap's dE/d ln V was on average 1.0 eV from the measured one and its dE/dP 7 meV per GPa, though a soft crystal's error per GPa can be many times that, and those tests say nothing of a magnet's slopes."}, "notes": ["The remaining notes are on the crystal's structure and ground state.", "In our tests on five chlorides and bromides, the gap in r²SCAN with a U was up to 1.5 eV too narrow.", "r²SCAN+U+rVV10 can choose the wrong magnetic order, or give one to a crystal that really has none."], "caution": "Some of these results are doubtful; see the notes after them.", "values": {"gap_slope_with_pressure_meV_per_GPa": null, "gap_slope_with_log_volume_eV": null, "least_direct_gap_slope_with_log_volume_eV": -0.19, "log_moment_slope_with_log_volume": 0.09, "hydrostatic_bulk_modulus_GPa": 30.2}, "structure": {"cell": {"a": 5.099, "c": 37.121}, "sites": [["Cs", "4e", 0, 0, 0.2987], ["Cs", "4e", 0, 0, 0.4322], ["Mn", "2a", 0, 0, 0], ["Mn", "4e", 0, 0, 0.1381], ["Cl", "4c", 0, 0.5, 0], ["Cl", "4e", 0, 0, 0.0686], ["Cl", "4e", 0, 0, 0.2056], ["Cl", "8g", 0, 0.5, 0.1363]], "relaxed_in": "r²SCAN+U+rVV10 (U = 1.7 eV on Mn)", "starting_structure": "a calculated one from the Alexandria database"}, "ground_state": {"method": "r²SCAN+U+rVV10", "program": "dft", "energy_above_hull_meV_per_atom": 2, "band_gap_eV": 4.62, "magnetic_order": "antiferromagnetic"}, "notes_on_the_results": {"notes": ["With 2% less and more volume (steps of 0.02 in ln V), and the shape and atoms relaxed, in the same magnetic order, the pressure changes by +0.64 and −0.57 GPa, which is a bulk modulus of 30.2 GPa. Each 1% of volume changes a by 0.33% and c by 0.35%.", "The r²SCAN+U+rVV10 gap changes by +26 meV when squeezed and by −52 meV when stretched. Those make no single slope, as the bottom of the conduction bands moves to another k-point when squeezed. The squeezed side alone gives a dE/d ln V of −1.30 eV and the stretched side −2.60, and neither counts as a result.", "The least direct gap changes by 0 meV when squeezed and by −8 meV when stretched, so its dE/d ln V is −0.19 eV and its dE/dP is 6.2 meV per GPa. The two sides differ, so that slope is rough.", "The integral of the spin density's size, which is 0.85 μB per atom, changes by −0.18% when squeezed and by +0.17% when stretched, so d ln m/d ln V is 0.09.", "A slope of under 1 eV in the volume is within the method's error, so even its sign is unsure."]}, "run_times": {"this_property": ["r²SCAN+U+rVV10 relaxation in a fixed cell, 6 runs (34 atoms, 48 k-points, spin-polarised): from 43 s (2 steps) to 6.9 min (4 steps) on 16 vCPUs, summing to 12 min.", "r²SCAN+U+rVV10 single point with band energies, 3 runs (34 atoms, 48 k-points, bands at 22 k-points, spin-polarised): 65 to 93 s each on 16 vCPUs (Intel Xeon), summing to 3.8 min.", "Together these used 4.2 vCPU-hours."]}}